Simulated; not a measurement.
{"formula": "NaPtIO6", "space_group": "P-31c", "property": "Bader charges", "method": {"name": "r²SCAN, with Bader's analysis of the density", "program": "our DFT code", "known_error": "In our tests on over 100 crystals, our DFT code's and VASP's mean charges of an element differed by 0.01 e in the median, and by about 0.3 e at most, in perchlorates, where our DFT code's match a calculation with all the electrons."}, "notes": ["A Bader charge is not an oxidation state: in a salt it's usually smaller, and in an alloy it also counts how the atoms share the space.", "Our own script averages the atoms' charges, and gives any maximum of the density on a bond between two like atoms of a non-metal or metalloid to those atoms.", "The values leave out spin–orbit coupling.", "The remaining notes are on the crystal's structure and ground state.", "In our tests on compounds of Rh, Ir, Pd, Pt or Au with oxygen or a halogen, the gap in r²SCAN was typically 30 to 50% narrower than HSE06's, which may itself be too wide."], "structure": {"cell": {"a": 5.169, "c": 10.176}, "sites": [["Na", "2b", 0, 0, 0], ["Pt", "2c", "1/3", "2/3", 0.25], ["I", "2d", "2/3", "1/3", 0.25], ["O", "12i", 0.0144, 0.3718, 0.6459]], "relaxed_in": "r²SCAN", "starting_structure": "a calculated one from the Alexandria database"}, "values": {"mean_charges_e": {"Na": 0.91, "Pt": 1.67, "I": 3.47, "O": -1.01}, "mean_basin_volumes_Å3": {"Na": 8.6, "Pt": 12.8, "I": 9.0, "O": 14.6}}, "ground_state": {"method": "r²SCAN", "program": "our DFT code", "energy_above_hull_meV_per_atom": 0, "magnetic_order": "none"}, "run_times": {"this_property": ["Our DFT code, r²SCAN single point with Bader charges (18 atoms, 196 k-points): 37 s on 4 vCPUs (Intel Xeon)."]}}